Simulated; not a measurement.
{"formula": "Y2Co2In2C", "space_group": "C2/m", "property": "plasma frequency and Fermi velocity", "method": {"name": "r²SCAN", "program": "The DFT code and BoltzTraP2 26.3.1", "known_error": "In our tests on 28 metals, its plasma frequencies missed the measured ones by 13% in the median and were mostly too high, most of all in the magnets Fe and FeSn, at 1.7 and 2.6 times the measured."}, "notes": ["BoltzTraP2 interpolated the bands from 9302 irreducible k-points. The sums over the Fermi surface are at 300 K, without spin–orbit coupling, averaged over magnetic domains. The plasma frequency is Drude's, unscreened. All electrons are taken to have one mean free path λ, which isn't calculated. Correlations that make electrons heavier are left out.", "These are the figures of the magnetic order that is given, and can change much with that order.", "The remaining notes are on the crystal's structure and ground state.", "r²SCAN puts the magnetic metals Cr, Fe and Co too low in energy beside many of their compounds, so one that has been made can seem unstable, most of all where that element is among its competing phases.", "r²SCAN can give a metal moments that are too large, or that the real one lacks, and can choose the wrong order."], "caution": "The crystal's structure or ground state is in some doubt; see the notes after the results.", "structure": {"cell": {"a": 11.47, "b": 3.984, "c": 7.389, "beta": 128.19}, "sites": [["Y", "4i", 0.4542, 0, 0.7369], ["Co", "4i", 0.1769, 0, 0.0679], ["In", "4i", 0.1609, 0, 0.6977], ["C", "2a", 0, 0, 0]], "relaxed_in": "r²SCAN", "starting_structure": "a calculated one from the Alexandria database"}, "values": {"plasma_frequency_eV": 2.2, "rms_fermi_velocity_1e5_m_per_s": 2.8, "resistivity_times_mean_free_path_1e-16_ohm_m2": 30.9, "lowest_plasma_frequency_eV": 1.38, "highest_plasma_frequency_eV": 2.55, "resistivity_times_mean_free_path_along_best_axis_1e-16_ohm_m2": 23.6, "resistivity_times_mean_free_path_along_worst_axis_1e-16_ohm_m2": 62.9}, "ground_state": {"method": "r²SCAN", "program": "dft", "energy_above_hull_meV_per_atom": 114, "magnetic_order": "antiferromagnetic"}, "notes_on_the_results": {"notes": ["The plasma frequency is 2.55 eV at 6° from the normal to the bc plane, 2.48 along b and 1.38 at 6° from c, with a root mean square of 2.20. On their own k-mesh, these sums have 0.45 states per eV and atom at the Fermi level.", "The resistivity times λ is 23.6 × 10⁻¹⁶ Ω m² at 4° from the normal to the bc plane, 25.8 along b and 62.9 at 4° from c, with a harmonic mean of 30.9.", "The remaining notes are on the crystal's structure and ground state.", "In its magnetic order, a distortion strains the crystal by up to 0.5% and shifts atoms by up to 0.03 Å, which is averaged out in the structure that is given."]}, "run_times": {"this_property": ["r²SCAN single point with band energies, 28 runs (14 atoms, 480 k-points, spin-polarised): from 87 s (bands at 162 k-points) to 2.7 min (bands at 620 k-points) on 16 vCPUs, summing to 64 min.", "BoltzTraP2, band interpolation and Boltzmann transport, 4 runs (14 atoms, 12 bands): from 5 s (162 irreducible k-points) to 58 s (3,151 irreducible k-points) on 4 vCPUs (AMD EPYC), summing to 75 s.", "BoltzTraP2, band interpolation and Boltzmann transport (14 atoms, 12 bands, 9,302 irreducible k-points): 3.4 min on 32 vCPUs (Intel Xeon).", "Together these used 19 vCPU-hours."]}}